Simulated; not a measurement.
{"formula": "KCoF3", "space_group": "Pm-3m", "property": "relaxed structure and ground state", "method": {"name": "r²SCAN", "program": "VASP 6.6.1", "in_general": "The crystal is relaxed with density functional theory in VASP, a plane-wave PAW code, using r²SCAN, a meta-GGA functional, with spin. DFT starts from a learned potential's guess (PET-MAD or PET-OMat) where that lies near the starting structure, and from the starting structure too where the guess goes far. A few collinear magnetic orders are tried wherever a moment survives, and the relaxation keeps the starting symmetry unless such an order lowers it. All this is at 0 K, for perfectly ordered crystals, without zero-point energy, spin–orbit coupling, a Hubbard U or long-range dispersion forces. VASP gives the energies, forces and stresses, and our own optimiser moves the atoms and the cell, with the stress corrected for the finite cutoff."}, "caution": "Some of these results are doubtful; see the notes after them.", "structure": {"cell": {"a": 4.052}, "sites": [["K", "1a", 0, 0, 0], ["Co", "1b", 0.5, 0.5, 0.5], ["F", "3c", 0, 0.5, 0.5]], "relaxed_in": "r²SCAN", "starting_structure": "a measured one from the Crystallography Open Database", "before_relaxation": {"space_group": "Pm-3m", "cell": {"a": 4.071}, "sites": [["K", "1a", 0, 0, 0], ["Co", "1b", 0.5, 0.5, 0.5], ["F", "3c", 0, 0.5, 0.5]]}}, "values": {"volume_Å3_per_atom": 13.3, "density_g_per_cm3": 3.87, "formation_energy_eV_per_atom": -2.635, "cohesive_energy_eV_per_atom": 4.25, "band_gap_eV": 1.86, "least_direct_gap_eV": 1.86, "magnetic_order": "antiferromagnetic", "net_spin_moment_μB_per_formula_unit": 0.0, "largest_atomic_spin_moment_μB": 2.58}, "measured": ["Measured at an unlisted temperature: a = 4.071 Å (Knox, Acta Crystallographica 14, 583, 1961; COD 2310428). The relaxed volume is 1.4% smaller."], "notes_on_the_results": {"notes": ["Relaxed KCoF₃: space group Pm-3m, 5 atoms in the primitive cell, 13.30 Å³ per atom, 3.87 g/cm³", "Neighbours: K has 12 F at 2.86 Å [KF₁₂ cuboctahedron]. Co has 6 F at 2.03 Å [CoF₆ octahedron]. F has 2 Co at 2.03 Å (180° apart) and 4 K at 2.86 Å. The shortest K–Co distance is 3.51 Å.", "Formation energy: −2.635 eV per atom, from bcc K (space group Im-3m), ferromagnetic fcc Co (space group Fm-3m, lower in r²SCAN than its usual form) and F₂ molecules.", "Magnetism: antiferromagnetic, with no net moment. Spins are opposed in all of the Co–Co pairs at 4.05 Å and in none at 5.73 Å. The spins form alternating (111) layers, 2.3 Å apart. The pairs that F bridges at over 140° are Co–F–Co at 4.05 Å (180°), all opposed. The moments within atomic spheres, whose radii are about 0.4 of each atom's shortest bond and so grow with it, are Co ±2.58 μB.", "This is the lowest state found from 19 collinear starts. On one structure close to the final one, rougher runs with fewer k-points give the states these energies in meV per Co, by the share of Co–Co pairs that are opposed: this order (all at 4.05 Å), −492; 1/3 at 4.05 Å, −431; 2/3 at 4.05 Å, −325; parallel, 0. With the full k-points, this state lies 160 meV per Co below parallel spins. Its orbitals stay ordered only under a strain of 1.5%, more than they cause, so that was kept, and its energy is a little above its minimum. In the list, the state at 0 is a metal.", "The starting symmetry leaves electrons in a partly filled degenerate level, so strains that split it were tried too, and led to this state. Parallel spins weren't found with it split alike, so the difference between the two isn't a coupling of spins alone, and isn't counted as one.", "That distortion strains the crystal by up to 1.5%, which is averaged out in the structure above.", "Band gap (r²SCAN): 1.86 eV, direct. That is in the zone of the magnetic cell, which is twice as large as the crystal's primitive cell and folds its bands."]}, "run_times": {"this_calculation": ["VASP, r²SCAN single point, 26 runs: from 37 s (5 atoms, 5×5×5 k-mesh, spin-polarised, light settings) to 9.4 min (10 atoms, 64 k-points, spin-polarised, light settings) on 4 vCPUs, summing to 86 min.", "The learned potential PET-OMat, finite-difference Hessian to precondition DFT's relaxation, 7 runs: from 8 s (5 atoms) to 11 s (10 atoms) on 4 vCPUs (Intel Xeon), summing to 67 s.", "VASP, r²SCAN relaxation, 2 runs (5 atoms, spin-polarised, 3 steps): 2.7 min (250 k-points) and 3.7 min (128 k-points) on 4 vCPUs (AMD EPYC).", "VASP, r²SCAN relaxation, 5 runs (10 atoms, spin-polarised): from 4.4 min (50 k-points, 3 steps) to 15 min (48 k-points, 5 steps) on 16 vCPUs, summing to 48 min.", "VASP, r²SCAN single point with band energies (10 atoms, 196 k-points, bands at 86 k-points, spin-polarised): 7.3 min on 16 vCPUs (Intel Xeon).", "Together these used 21 vCPU-hours."]}}